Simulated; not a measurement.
{"material": "amorphous Si₁O₁.₄₅N₀.₃₆ on InAs", "family": "amorphous insulators on silicon, germanium and other cubic channels", "design": {"channel": "InAs", "host": "Si", "guest": null, "share": 0.5, "nitrogen": 0.2}, "what": "one periodic stack of amorphous Si₁O₁.₄₅N₀.₃₆ and InAs(001), with two interfaces", "formula": "In48As40N26O101Si64", "method": "A stack is periodic, with two abrupt interfaces on InAs(001), and has no native oxide, interlayer, hydrogen or fixed charge. Both of the channel's faces end in In. The insulator has just enough extra anions to take the electrons of the faces' cut bonds. The insulator was melted and quenched between the faces by the learned potential PET-MAD, with every mass set to 25 u, under restraints that keep the channel whole, its back bonds free of anions, the anions apart and the film unpolarised. Then r²SCAN relaxed it for up to about eight steps at one k-point, with the channel's inner planes held, and lined up the two sides by the potentials at their atoms. The insulator's edges are medians over 6 cells of the glass alone, which PET-MAD quenched and r²SCAN relaxed. They are from PBE0 with 1/ε∞ of exact exchange, in one snapshot of PET-MAD's zero-point and 300 K vibrations. The channel's edges are HSE06's at r²SCAN's lattice, with the valence edge raised as spin–orbit coupling raises r²SCAN's. The code is our DFT code, but for the channel's lattice and spin–orbit shift and the glass's ε∞, which are VASP's.", "check_against_measurements": {"summary": "This method failed its check, against internal photoemission from one group on 12 channels and photoemission from seven groups on silicon. Between channels, a change in the insulator's conduction edge over the channel's valence edge was 0.68 eV off (root mean square), where 0.5 was allowed and predicting no change gives 0.70. A change of insulator was 0.69 eV off for electrons, against 0.64, and 0.87 for holes, against 0.92. Without silica, both were about twice as far off as predicting no change. Against internal photoemission, the conduction edges of insulators other than silica lay 0.5 eV too low on silicon, on average, and 0.5 eV too high on germanium. Barriers for holes were 0.7 eV too high on average, and Al₂O₃'s and HfO₂'s on silicon 0.9 to 2.3 eV too high. Nine of the alloy channels weren't compared, SiGe among them. The channel's gap, which the barrier for electrons subtracts, is unchecked, as are the density, the permittivity and the bonds.", "properties": {}}, "caveats": ["The potential feels no long-range field, and it sets where the ions near the interface end up, and so the interface's dipole. Melting eight pairs again in r²SCAN moved their mean barriers by up to 0.7 eV, and the standard errors leave that out.", "A stack has a gap if r²SCAN gives it over 0.3 eV at its one k-point. The others are averaged in, and the mean is unsound if they are the majority.", "By our own rule, a cell is partly crystallised if its cations' strongest Bragg peak is over half a perfect crystal's. Glassy ones have 0.15 to 0.4 of it, and some lie between.", "The hybrid's gaps of these glasses can miss those of real films by about 2 eV either way. Silica's is 9.9 eV against a measured 8.9 (Afanas'ev and Stesmans, 2000)."], "this_stack": {"electron_barrier_ev": 4.855, "hole_barrier_ev": 2.312, "r2scan_gap_at_one_k_point_ev": 0.133}, "mean_of_all_stacks": {"electron_barrier_ev": 4.679, "hole_barrier_ev": 2.483, "percent_with_a_gap": 50.0}, "partly_crystallised": false, "strongest_bragg_peak_of_the_cations": 0.142, "mean_atom_of_the_channel_faces": {"bonds_to_insulator_anions": 2.0, "bonds_to_insulator_cations": 0.375, "bonds_along_the_face": 0.0, "share_with_under_four_bonds": 0.0}, "largest_force_left_ev_angstrom": 0.104, "quench_ps": 13.8, "structure_from_learned_potential": {"lattice_angstrom": [[12.219, 0.0, 0.0], [0.0, 12.219, 0.0], [0.0, 0.0, 34.615]], "sites_fractional": [["In", 0.0128, 0.0236, 0.4432], ["In", 0.2047, 0.2294, 0.44], ["In", 0.9971, 0.5235, 0.4217], ["In", 0.2351, 0.7853, 0.4447], ["In", 0.4723, 0.9913, 0.433], ["In", 0.7678, 0.2903, 0.4454], ["In", 0.5006, 0.5387, 0.4399], ["In", 0.7052, 0.7391, 0.4364], ["As", 0.1276, 0.3782, 0.3934], ["As", 0.3656, 0.1425, 0.3973], ["As", 0.1137, 0.8873, 0.3959], ["As", 0.3499, 0.634, 0.3982], ["As", 0.6242, 0.393, 0.4001], ["As", 0.8699, 0.1372, 0.4019], ["As", 0.6229, 0.8893, 0.3925], ["As", 0.851, 0.6411, 0.3889], ["In", 0.9963, 0.2483, 0.3526], ["In", 0.2516, 0.0027, 0.3524], ["In", 0.9997, 0.7542, 0.3514], ["In", 0.2556, 0.5019, 0.3508], ["In", 0.5051, 0.2578, 0.3541], ["In", 0.7578, 0.0079, 0.3527], ["In", 0.4941, 0.7483, 0.354], ["In", 0.7454, 0.497, 0.3497], ["As", 0.125, 0.125, 0.3089], ["As", 0.375, 0.375, 0.3089], ["As", 0.125, 0.625, 0.3089], ["As", 0.375, 0.875, 0.3089], ["As", 0.625, 0.125, 0.3089], ["As", 0.875, 0.375, 0.3089], ["As", 0.625, 0.625, 0.3089], ["As", 0.875, 0.875, 0.3089], ["In", 0.0, 0.0, 0.2647], ["In", 0.25, 0.25, 0.2647], ["In", 0.0, 0.5, 0.2647], ["In", 0.25, 0.75, 0.2647], ["In", 0.5, 0.0, 0.2647], ["In", 0.75, 0.25, 0.2647], ["In", 0.5, 0.5, 0.2647], ["In", 0.75, 0.75, 0.2647], ["As", 0.125, 0.375, 0.2206], ["As", 0.375, 0.125, 0.2206], ["As", 0.125, 0.875, 0.2206], ["As", 0.375, 0.625, 0.2206], ["As", 0.625, 0.375, 0.2206], ["As", 0.875, 0.125, 0.2206], ["As", 0.625, 0.875, 0.2206], ["As", 0.875, 0.625, 0.2206], ["In", 0.0, 0.25, 0.1765], ["In", 0.25, 0.0, 0.1765], ["In", 0.0, 0.75, 0.1765], ["In", 0.25, 0.5, 0.1765], ["In", 0.5, 0.25, 0.1765], ["In", 0.75, 0.0, 0.1765], ["In", 0.5, 0.75, 0.1765], ["In", 0.75, 0.5, 0.1765], ["As", 0.125, 0.125, 0.1324], ["As", 0.375, 0.375, 0.1324], ["As", 0.125, 0.625, 0.1324], ["As", 0.375, 0.875, 0.1324], ["As", 0.625, 0.125, 0.1324], ["As", 0.875, 0.375, 0.1324], ["As", 0.625, 0.625, 0.1324], ["As", 0.875, 0.875, 0.1324], ["In", 0.992, 0.0114, 0.0874], ["In", 0.2588, 0.2427, 0.0886], ["In", 0.9928, 0.5072, 0.0899], ["In", 0.24, 0.7643, 0.088], ["In", 0.4883, 0.0092, 0.0878], ["In", 0.7524, 0.249, 0.0878], ["In", 0.5128, 0.4882, 0.0908], ["In", 0.7512, 0.7494, 0.0899], ["As", 0.1155, 0.3669, 0.0507], ["As", 0.3813, 0.135, 0.0374], ["As", 0.1252, 0.9005, 0.0403], ["As", 0.3809, 0.6247, 0.0552], ["As", 0.6504, 0.3922, 0.0441], ["As", 0.8532, 0.1133, 0.0402], ["As", 0.6093, 0.8652, 0.0488], ["As", 0.8853, 0.6436, 0.0434], ["In", 0.9782, 0.255, 0.006], ["In", 0.2246, 0.0413, 0.9908], ["In", 0.967, 0.8095, 0.001], ["In", 0.232, 0.518, 0.0209], ["In", 0.5397, 0.2616, 0.0006], ["In", 0.7146, 0.9523, 0.9936], ["In", 0.5248, 0.7026, 0.0087], ["In", 0.7584, 0.5395, 0.9943], ["O", 0.2523, 0.523, 0.6929], ["O", 0.537, 0.9758, 0.6493], ["O", 0.335, 0.555, 0.8556], ["O", 0.8113, 0.0077, 0.7151], ["O", 0.5817, 0.657, 0.7662], ["Si", 0.5567, 0.1296, 0.7838], ["Si", 0.3929, 0.2592, 0.9272], ["O", 0.2364, 0.8201, 0.5776], ["O", 0.9531, 0.495, 0.7498], ["Si", 0.4273, 0.6892, 0.6457], ["N", 0.7434, 0.8998, 0.7826], ["O", 0.6836, 0.1428, 0.5286], ["O", 0.9013, 0.4104, 0.4518], ["O", 0.0236, 0.6261, 0.4681], ["Si", 0.6607, 0.287, 0.6192], ["Si", 0.0201, 0.8222, 0.7758], ["O", 0.6767, 0.2054, 0.9713], ["O", 0.2042, 0.4815, 0.801], ["Si", 0.9123, 0.6612, 0.9211], ["O", 0.3454, 0.1798, 0.8014], ["Si", 0.3874, 0.2912, 0.7764], ["O", 0.8826, 0.9337, 0.8864], ["Si", 0.0884, 0.0341, 0.6442], ["N", 0.5643, 0.6849, 0.4669], ["Si", 0.8816, 0.8462, 0.5084], ["N", 0.8549, 0.8939, 0.9678], ["O", 0.7112, 0.8218, 0.6591], ["N", 0.9338, 0.822, 0.8154], ["Si", 0.9065, 0.4777, 0.8665], ["Si", 0.9921, 0.3811, 0.7293], ["O", 0.8659, 0.1812, 0.5664], ["O", 0.6479, 0.9619, 0.5854], ["O", 0.7844, 0.9013, 0.5323], ["Si", 0.4372, 0.6596, 0.5542], ["O", 0.2221, 0.6587, 0.9171], ["Si", 0.5064, 0.4746, 0.6237], ["O", 0.5629, 0.1426, 0.8308], ["Si", 0.2929, 0.0835, 0.8269], ["O", 0.0181, 0.0725, 0.6064], ["Si", 0.1725, 0.1507, 0.518], ["O", 0.7793, 0.4671, 0.8612], ["Si", 0.2885, 0.2062, 0.6423], ["O", 0.6203, 0.5378, 0.6104], ["O", 0.4334, 0.8113, 0.7628], ["Si", 0.5685, 0.1426, 0.5063], ["Si", 0.8387, 0.8128, 0.6429], ["Si", 0.0981, 0.1945, 0.8488], ["N", 0.2873, 0.7159, 0.6473], ["Si", 0.6951, 0.625, 0.7879], ["O", 0.2932, 0.9489, 0.8229], ["O", 0.1186, 0.1866, 0.9726], ["O", 0.915, 0.3415, 0.6939], ["O", 0.0185, 0.7047, 0.7533], ["O", 0.944, 0.7319, 0.8835], ["Si", 0.8982, 0.4176, 0.4991], ["O", 0.9752, 0.2846, 0.6192], ["N", 0.6034, 0.5943, 0.9732], ["O", 0.6221, 0.8632, 0.8766], ["N", 0.1329, 0.1059, 0.474], ["O", 0.2137, 0.5214, 0.6195], ["Si", 0.4654, 0.7722, 0.4806], ["O", 0.4788, 0.0217, 0.7753], ["O", 0.9237, 0.4842, 0.6377], ["Si", 0.2448, 0.3886, 0.7055], ["Si", 0.7398, 0.8697, 0.5751], ["N", 0.7155, 0.7089, 0.8279], ["O", 0.2043, 0.4244, 0.5558], ["O", 0.1626, 0.1107, 0.8215], ["N", 0.701, 0.7418, 0.5772], ["O", 0.1958, 0.6663, 0.9935], ["O", 0.2612, 0.2817, 0.9228], ["O", 0.6062, 0.6551, 0.8931], ["Si", 0.005, 0.4386, 0.9427], ["O", 0.0257, 0.9839, 0.938], ["Si", 0.471, 0.7034, 0.7865], ["O", 0.6302, 0.1569, 0.6223], ["Si", 0.3597, 0.0299, 0.9126], ["Si", 0.5714, 0.234, 0.8647], ["N", 0.46, 0.2163, 0.5292], ["O", 0.6113, 0.3468, 0.8445], ["O", 0.5761, 0.252, 0.4744], ["N", 0.0855, 0.2161, 0.5516], ["O", 0.9799, 0.2943, 0.7648], ["O", 0.0096, 0.0388, 0.682], ["O", 0.9731, 0.2087, 0.8337], ["O", 0.1856, 0.1203, 0.6503], ["O", 0.4394, 0.3342, 0.9609], ["Si", 0.6096, 0.7423, 0.8571], ["O", 0.3793, 0.6072, 0.7843], ["O", 0.2679, 0.3184, 0.6658], ["O", 0.8844, 0.6944, 0.6294], ["O", 0.8904, 0.6199, 0.6969], ["O", 0.504, 0.7723, 0.6699], ["O", 0.2139, 0.2821, 0.5023], ["Si", 0.653, 0.6742, 0.9369], ["Si", 0.7652, 0.2403, 0.544], ["O", 0.4016, 0.3931, 0.8085], ["O", 0.8342, 0.1002, 0.9323], ["N", 0.9808, 0.4286, 0.8305], ["Si", 0.4021, 0.0013, 0.6655], ["O", 0.9215, 0.4033, 0.9766], ["O", 0.389, 0.1299, 0.6625], ["O", 0.2368, 0.7441, 0.8486], ["O", 0.5107, 0.2436, 0.7662], ["N", 0.2392, 0.9879, 0.9319], ["O", 0.8654, 0.5435, 0.5119], ["O", 0.6888, 0.3113, 0.5739], ["O", 0.6639, 0.1914, 0.8945], ["N", 0.3055, 0.6187, 0.5552], ["Si", 0.3354, 0.5066, 0.8107], ["N", 0.3173, 0.3398, 0.7407], ["O", 0.0224, 0.403, 0.5158], ["O", 0.1147, 0.5041, 0.9572], ["O", 0.4095, 0.4633, 0.591], ["Si", 0.1213, 0.0012, 0.9057], ["O", 0.1929, 0.7652, 0.502], ["O", 0.3397, 0.0897, 0.871], ["Si", 0.93, 0.3082, 0.8071], ["Si", 0.8016, 0.7909, 0.7993], ["O", 0.84, 0.8924, 0.6057], ["Si", 0.897, 0.3567, 0.648], ["O", 0.0782, 0.6311, 0.6601], ["Si", 0.2426, 0.8402, 0.6244], ["Si", 0.7137, 0.9799, 0.7469], ["Si", 0.234, 0.629, 0.8714], ["N", 0.3936, 0.8511, 0.4516], ["O", 0.141, 0.8423, 0.7917], ["Si", 0.479, 0.3164, 0.4977], ["Si", 0.7138, 0.4031, 0.8256], ["O", 0.799, 0.315, 0.808], ["O", 0.9551, 0.7494, 0.5298], ["O", 0.4602, 0.2699, 0.8868], ["Si", 0.9276, 0.6544, 0.4977], ["N", 0.9451, 0.5239, 0.909], ["O", 0.5418, 0.0323, 0.4855], ["Si", 0.9643, 0.8524, 0.8625], ["N", 0.6404, 0.0072, 0.9411], ["N", 0.3176, 0.233, 0.597], ["N", 0.0975, 0.9089, 0.8672], ["O", 0.6696, 0.1004, 0.7616], ["Si", 0.1951, 0.8635, 0.8334], ["Si", 0.6203, 0.6429, 0.5823], ["O", 0.4977, 0.7328, 0.8315], ["O", 0.4546, 0.5608, 0.6555], ["Si", 0.1421, 0.636, 0.9533], ["N", 0.7908, 0.6576, 0.9415], ["O", 0.9434, 0.9361, 0.4852], ["N", 0.8115, 0.6723, 0.7674], ["O", 0.1553, 0.3172, 0.8472], ["O", 0.3914, 0.9533, 0.7083], ["N", 0.8046, 0.318, 0.5064], ["O", 0.5542, 0.3554, 0.6348], ["Si", 0.4762, 0.9245, 0.7439], ["Si", 0.9183, 0.6224, 0.7425], ["Si", 0.5721, 0.0464, 0.6073], ["O", 0.1122, 0.3832, 0.7128], ["Si", 0.987, 0.1881, 0.5864], ["O", 0.0492, 0.3305, 0.9211], ["Si", 0.5988, 0.8647, 0.6764], ["O", 0.9907, 0.9172, 0.745], ["Si", 0.7004, 0.13, 0.9341], ["Si", 0.9478, 0.6049, 0.6555], ["O", 0.4781, 0.6995, 0.5996], ["Si", 0.3732, 0.1558, 0.5648], ["O", 0.8311, 0.7445, 0.4788], ["Si", 0.1232, 0.4421, 0.8352], ["O", 0.2797, 0.0929, 0.537], ["O", 0.4644, 0.0649, 0.5814], ["Si", 0.5772, 0.9058, 0.9183], ["O", 0.0181, 0.6936, 0.951], ["O", 0.5496, 0.5966, 0.5447], ["Si", 0.2821, 0.5015, 0.5811], ["O", 0.1332, 0.9066, 0.6378], ["O", 0.6861, 0.4939, 0.7942], ["O", 0.4471, 0.9307, 0.9119], ["N", 0.1077, 0.1395, 0.8936], ["Si", 0.8926, 0.9785, 0.9314], ["N", 0.6018, 0.919, 0.7207], ["O", 0.7697, 0.3203, 0.6424], ["O", 0.3405, 0.9262, 0.6341], ["O", 0.9155, 0.8518, 0.6777], ["Si", 0.139, 0.2328, 0.9286], ["Si", 0.127, 0.3411, 0.5338], ["O", 0.1298, 0.5451, 0.8652], ["Si", 0.2067, 0.5966, 0.6578], ["O", 0.5948, 0.7978, 0.9476], ["Si", 0.9308, 0.9566, 0.706], ["Si", 0.268, 0.7509, 0.5386], ["N", 0.4112, 0.7689, 0.5256], ["O", 0.407, 0.1291, 0.94], ["O", 0.4369, 0.4298, 0.4848]]}, "structure_after_r2scan": {"lattice_angstrom": [[12.219, 0.0, 0.0], [0.0, 12.219, 0.0], [0.0, 0.0, 34.615]], "sites_fractional": [["In", 0.0109, 0.0161, 0.4449], ["In", 0.2072, 0.2166, 0.4412], ["In", 0.9976, 0.513, 0.4238], ["In", 0.236, 0.7842, 0.4469], ["In", 0.4767, 0.9829, 0.4331], ["In", 0.7655, 0.2826, 0.4476], ["In", 0.5012, 0.5306, 0.4418], ["In", 0.7119, 0.73, 0.4393], ["As", 0.1297, 0.3701, 0.3952], ["As", 0.3698, 0.1367, 0.3982], ["As", 0.1164, 0.8849, 0.3964], ["As", 0.3506, 0.6298, 0.4001], ["As", 0.6265, 0.3899, 0.4011], ["As", 0.8689, 0.1325, 0.4033], ["As", 0.6282, 0.8802, 0.3936], ["As", 0.8568, 0.6377, 0.3905], ["In", 0.9944, 0.2462, 0.3538], ["In", 0.2517, 0.0015, 0.353], ["In", 0.0008, 0.7542, 0.3519], ["In", 0.2542, 0.4997, 0.3521], ["In", 0.5052, 0.2577, 0.3548], ["In", 0.7566, 0.0059, 0.3534], ["In", 0.4931, 0.7452, 0.3553], ["In", 0.7461, 0.4972, 0.3506], ["As", 0.125, 0.125, 0.3089], ["As", 0.375, 0.375, 0.3089], ["As", 0.125, 0.625, 0.3089], ["As", 0.375, 0.875, 0.3089], ["As", 0.625, 0.125, 0.3089], ["As", 0.875, 0.375, 0.3089], ["As", 0.625, 0.625, 0.3089], ["As", 0.875, 0.875, 0.3089], ["In", 0.0, 0.0, 0.2647], ["In", 0.25, 0.25, 0.2647], ["In", 0.0, 0.5, 0.2647], ["In", 0.25, 0.75, 0.2647], ["In", 0.5, 0.0, 0.2647], ["In", 0.75, 0.25, 0.2647], ["In", 0.5, 0.5, 0.2647], ["In", 0.75, 0.75, 0.2647], ["As", 0.125, 0.375, 0.2206], ["As", 0.375, 0.125, 0.2206], ["As", 0.125, 0.875, 0.2206], ["As", 0.375, 0.625, 0.2206], ["As", 0.625, 0.375, 0.2206], ["As", 0.875, 0.125, 0.2206], ["As", 0.625, 0.875, 0.2206], ["As", 0.875, 0.625, 0.2206], ["In", 0.0, 0.25, 0.1765], ["In", 0.25, 0.0, 0.1765], ["In", 0.0, 0.75, 0.1765], ["In", 0.25, 0.5, 0.1765], ["In", 0.5, 0.25, 0.1765], ["In", 0.75, 0.0, 0.1765], ["In", 0.5, 0.75, 0.1765], ["In", 0.75, 0.5, 0.1765], ["As", 0.125, 0.125, 0.1324], ["As", 0.375, 0.375, 0.1324], ["As", 0.125, 0.625, 0.1324], ["As", 0.375, 0.875, 0.1324], ["As", 0.625, 0.125, 0.1324], ["As", 0.875, 0.375, 0.1324], ["As", 0.625, 0.625, 0.1324], ["As", 0.875, 0.875, 0.1324], ["In", 0.9979, 0.0039, 0.0866], ["In", 0.2633, 0.2374, 0.0879], ["In", 0.9986, 0.5008, 0.0893], ["In", 0.2444, 0.7583, 0.0873], ["In", 0.4921, 0.0041, 0.0873], ["In", 0.7574, 0.2428, 0.0873], ["In", 0.5165, 0.4844, 0.0898], ["In", 0.7541, 0.7458, 0.089], ["As", 0.1171, 0.3559, 0.0498], ["As", 0.383, 0.1247, 0.0366], ["As", 0.1269, 0.887, 0.0397], ["As", 0.3836, 0.6191, 0.0533], ["As", 0.652, 0.3808, 0.0432], ["As", 0.8546, 0.1014, 0.0405], ["As", 0.609, 0.8574, 0.0479], ["As", 0.8856, 0.6324, 0.0435], ["In", 0.9825, 0.2382, 0.0052], ["In", 0.2277, 0.0237, 0.9902], ["In", 0.9696, 0.7914, 0.9996], ["In", 0.2372, 0.5039, 0.0203], ["In", 0.546, 0.244, 0.9994], ["In", 0.7174, 0.9451, 0.9931], ["In", 0.5269, 0.6958, 0.0056], ["In", 0.7613, 0.525, 0.9941], ["O", 0.2593, 0.4986, 0.6927], ["O", 0.5433, 0.9522, 0.6496], ["O", 0.3391, 0.5282, 0.8559], ["O", 0.8159, 0.983, 0.7155], ["O", 0.5864, 0.6318, 0.7653], ["Si", 0.5626, 0.1025, 0.7848], ["Si", 0.3965, 0.2358, 0.9265], ["O", 0.2408, 0.799, 0.5786], ["O", 0.9652, 0.4733, 0.7512], ["Si", 0.4331, 0.667, 0.6456], ["N", 0.749, 0.8754, 0.7836], ["O", 0.692, 0.1234, 0.5298], ["O", 0.8946, 0.4065, 0.4534], ["O", 0.0265, 0.609, 0.4712], ["Si", 0.6689, 0.2651, 0.6202], ["Si", 0.0259, 0.7999, 0.7751], ["O", 0.6828, 0.1771, 0.9724], ["O", 0.2088, 0.4544, 0.8013], ["Si", 0.914, 0.638, 0.9202], ["O", 0.3482, 0.154, 0.8007], ["Si", 0.3937, 0.2664, 0.7766], ["O", 0.8875, 0.9093, 0.8862], ["Si", 0.0941, 0.0092, 0.6442], ["N", 0.566, 0.679, 0.4666], ["Si", 0.8903, 0.8265, 0.51], ["N", 0.8552, 0.8777, 0.9684], ["O", 0.7165, 0.7955, 0.6599], ["N", 0.9402, 0.7961, 0.8148], ["Si", 0.9096, 0.4554, 0.8656], ["Si", 0.0015, 0.3592, 0.7302], ["O", 0.8755, 0.1592, 0.5668], ["O", 0.6583, 0.9431, 0.5867], ["O", 0.8016, 0.8896, 0.5352], ["Si", 0.4438, 0.6435, 0.554], ["O", 0.2258, 0.6354, 0.9169], ["Si", 0.5152, 0.4545, 0.6223], ["O", 0.5688, 0.1161, 0.8321], ["Si", 0.2963, 0.0587, 0.8266], ["O", 0.0278, 0.0481, 0.6055], ["Si", 0.181, 0.1307, 0.5186], ["O", 0.7826, 0.4416, 0.8603], ["Si", 0.2941, 0.182, 0.6423], ["O", 0.628, 0.5194, 0.6089], ["O", 0.4374, 0.7852, 0.7625], ["Si", 0.5782, 0.1238, 0.507], ["Si", 0.8448, 0.7878, 0.6447], ["Si", 0.101, 0.1688, 0.8488], ["N", 0.293, 0.692, 0.6475], ["Si", 0.7003, 0.5998, 0.7867], ["O", 0.298, 0.9238, 0.8236], ["O", 0.122, 0.1657, 0.973], ["O", 0.9251, 0.3238, 0.6942], ["O", 0.0228, 0.6849, 0.7513], ["O", 0.9448, 0.7072, 0.8824], ["Si", 0.9054, 0.4004, 0.5008], ["O", 0.9842, 0.259, 0.6205], ["N", 0.6052, 0.5782, 0.9739], ["O", 0.6257, 0.8386, 0.8752], ["N", 0.1395, 0.0876, 0.4743], ["O", 0.2242, 0.4966, 0.6194], ["Si", 0.4678, 0.7656, 0.4814], ["O", 0.4847, 0.9945, 0.7765], ["O", 0.9295, 0.4596, 0.6356], ["Si", 0.2538, 0.3645, 0.7057], ["Si", 0.7513, 0.852, 0.5768], ["N", 0.7206, 0.6823, 0.8271], ["O", 0.2094, 0.4081, 0.5549], ["O", 0.1655, 0.0848, 0.8217], ["N", 0.7099, 0.7247, 0.5766], ["O", 0.1935, 0.6494, 0.9929], ["O", 0.2645, 0.2581, 0.9232], ["O", 0.6108, 0.6324, 0.8928], ["Si", 0.0074, 0.4174, 0.9422], ["O", 0.0296, 0.958, 0.9381], ["Si", 0.4753, 0.6764, 0.7858], ["O", 0.6361, 0.1358, 0.6234], ["Si", 0.3631, 0.0073, 0.9122], ["Si", 0.5757, 0.2124, 0.8642], ["N", 0.4663, 0.1949, 0.5287], ["O", 0.6137, 0.324, 0.8431], ["O", 0.5877, 0.2359, 0.4757], ["N", 0.0938, 0.197, 0.552], ["O", 0.985, 0.2704, 0.7649], ["O", 0.012, 0.0145, 0.681], ["O", 0.9761, 0.1829, 0.8338], ["O", 0.1924, 0.0942, 0.6506], ["O", 0.4442, 0.3125, 0.9598], ["Si", 0.6145, 0.7172, 0.8559], ["O", 0.3844, 0.5794, 0.7845], ["O", 0.272, 0.2932, 0.666], ["O", 0.8904, 0.6706, 0.6299], ["O", 0.8971, 0.5876, 0.6965], ["O", 0.509, 0.7491, 0.6705], ["O", 0.2241, 0.2614, 0.5031], ["Si", 0.6558, 0.6537, 0.9363], ["Si", 0.7748, 0.2196, 0.5452], ["O", 0.4059, 0.3652, 0.8101], ["O", 0.8398, 0.0798, 0.9312], ["N", 0.9852, 0.4028, 0.8306], ["Si", 0.4084, 0.9778, 0.6659], ["O", 0.9245, 0.3851, 0.9768], ["O", 0.3957, 0.1063, 0.6621], ["O", 0.2413, 0.7179, 0.8482], ["O", 0.5172, 0.2171, 0.7677], ["N", 0.2431, 0.9653, 0.9321], ["O", 0.8783, 0.5228, 0.5184], ["O", 0.6989, 0.2902, 0.5752], ["O", 0.6698, 0.1781, 0.895], ["N", 0.3128, 0.5999, 0.5549], ["Si", 0.34, 0.4789, 0.8109], ["N", 0.3302, 0.3198, 0.7404], ["O", 0.0341, 0.3797, 0.5117], ["O", 0.1163, 0.4838, 0.957], ["O", 0.419, 0.443, 0.5892], ["Si", 0.1249, 0.9763, 0.9056], ["O", 0.1959, 0.7499, 0.5031], ["O", 0.3417, 0.0672, 0.871], ["Si", 0.9339, 0.2823, 0.807], ["Si", 0.807, 0.7653, 0.7986], ["O", 0.8486, 0.8714, 0.6087], ["Si", 0.9051, 0.3334, 0.6484], ["O", 0.0846, 0.6048, 0.6591], ["Si", 0.248, 0.8164, 0.6254], ["Si", 0.7196, 0.9543, 0.7477], ["Si", 0.2384, 0.6032, 0.8712], ["N", 0.395, 0.847, 0.4536], ["O", 0.147, 0.817, 0.7915], ["Si", 0.4867, 0.2978, 0.4983], ["Si", 0.7177, 0.3785, 0.8244], ["O", 0.8028, 0.2889, 0.8078], ["O", 0.9649, 0.7329, 0.5326], ["O", 0.4637, 0.2457, 0.8863], ["Si", 0.9337, 0.6349, 0.5022], ["N", 0.9459, 0.5008, 0.9086], ["O", 0.5559, 0.0145, 0.4848], ["Si", 0.9685, 0.8278, 0.8617], ["N", 0.6453, 0.9866, 0.9385], ["N", 0.3238, 0.2097, 0.597], ["N", 0.1021, 0.883, 0.8674], ["O", 0.6754, 0.0747, 0.7626], ["Si", 0.1999, 0.8379, 0.8333], ["Si", 0.6282, 0.6263, 0.5816], ["O", 0.5022, 0.7056, 0.8308], ["O", 0.4624, 0.5389, 0.6543], ["Si", 0.143, 0.6154, 0.9524], ["N", 0.7939, 0.6373, 0.9421], ["O", 0.949, 0.9051, 0.4811], ["N", 0.8175, 0.6468, 0.7667], ["O", 0.1588, 0.2913, 0.8482], ["O", 0.3973, 0.9309, 0.7088], ["N", 0.8139, 0.2989, 0.5079], ["O", 0.5632, 0.3364, 0.6343], ["Si", 0.4818, 0.8991, 0.7443], ["Si", 0.9253, 0.5983, 0.7418], ["Si", 0.5793, 0.0248, 0.6083], ["O", 0.1226, 0.3581, 0.715], ["Si", 0.9965, 0.1655, 0.5869], ["O", 0.0516, 0.3075, 0.9219], ["Si", 0.6046, 0.8402, 0.677], ["O", 0.9983, 0.8987, 0.7456], ["Si", 0.706, 0.1094, 0.9328], ["Si", 0.9541, 0.5787, 0.6548], ["O", 0.4853, 0.6816, 0.5994], ["Si", 0.3804, 0.1328, 0.5651], ["O", 0.8327, 0.7208, 0.4841], ["Si", 0.1276, 0.4159, 0.8355], ["O", 0.2874, 0.0697, 0.5367], ["O", 0.4738, 0.0434, 0.5811], ["Si", 0.5814, 0.8843, 0.9164], ["O", 0.0192, 0.6728, 0.9501], ["O", 0.557, 0.5833, 0.5436], ["Si", 0.2908, 0.4816, 0.5804], ["O", 0.1383, 0.8816, 0.639], ["O", 0.6917, 0.4686, 0.7927], ["O", 0.4511, 0.9089, 0.9111], ["N", 0.1096, 0.115, 0.894], ["Si", 0.8963, 0.9568, 0.9307], ["N", 0.6073, 0.894, 0.7213], ["O", 0.7782, 0.2946, 0.6438], ["O", 0.3465, 0.9021, 0.6347], ["O", 0.9205, 0.8239, 0.6802], ["Si", 0.1418, 0.2098, 0.9284], ["Si", 0.135, 0.3213, 0.5336], ["O", 0.1339, 0.5192, 0.8655], ["Si", 0.2137, 0.5717, 0.6576], ["O", 0.5974, 0.778, 0.9467], ["Si", 0.9357, 0.9329, 0.7065], ["Si", 0.2726, 0.7324, 0.5393], ["N", 0.4142, 0.7534, 0.5259], ["O", 0.4102, 0.1062, 0.94], ["O", 0.446, 0.4119, 0.4853]]}, "definitions": "The barrier for holes is the channel's valence edge less the insulator's, and that for electrons is the insulator's conduction edge less the channel's. By our own rule, the glass's valence edge passes over one filled level for every 20 anions, which in oxides usually puts it 0.2 to 0.7 eV under the highest, and with nitrogen can put it further. Its conduction edge passes over up to as many empty levels that are spread over fewer than ten atoms.", "run_times": ["r²SCAN and HSE06 on the channel's crystal in our DFT code (8 atoms): 52 s on 16 vCPUs (AMD EPYC).", "melt, quench and vibrations of the glass with PET-MAD, 6 runs (121 atoms): 1,526 to 1,768 s each on 4 vCPUs (Intel Xeon).", "r²SCAN relaxation of the glass in our DFT code, 6 runs (121 atoms): 119 to 493 s each on 16 vCPUs (AMD EPYC, Intel Xeon).", "levels of the glass in our DFT code, once with HSE06 and twice with dielectric-dependent PBE0, 6 runs (121 atoms): 172 to 542 s each on 16 vCPUs (AMD EPYC, Intel Xeon).", "melt and quench of the insulator on the channel with PET-MAD, 10 runs (279 atoms): 691 to 1,629 s each on 16 vCPUs (AMD EPYC, Intel Xeon).", "r²SCAN relaxation of the stack in our DFT code, 10 runs (279 atoms): 286 to 917 s each on 16 vCPUs (AMD EPYC, Intel Xeon)."]}